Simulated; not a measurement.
{"material": "amorphous SiO₂/largely crystalline HfO₂ with an oxide layer of 75% Y and 25% Eu", "family": "dipole layers between amorphous silica and largely crystalline hafnia", "design": {"dopant": "Y", "codopant": "Eu", "share": 25}, "added_cations_1e14_per_cm2": {"Eu": 1.81, "Y": 5.44}, "method": "Learned potentials made this structure. NEP89 quenched the two films, and PET-MAD relaxed them, and then, with every mass set to 25 u, melted the middle of the stack at 5000 K, held it at 3200 K for 4.5 ps, cooled it to 1400 K in 9 ps and then to 100 K, and relaxed it. r²SCAN in VASP at 420 eV (PAW, Γ point, dipole correction) then relaxed it for up to 12 steps, towards 0.12 eV/Å. Atoms tagged 0 stayed where the potentials put them, and those tagged 2 moved as one body. A threshold shift is the vacuum step of a blank, which is the same stack with a layer of HfO₂, less this stack's. The learned potential is poor for open 4f shells, so it melted Y in place of Eu, and only the DFT relaxation tells the two apart. There Eu is trivalent, with its 4f electrons held in the core, so their levels are left out of the gap. Our DFT code has no PAW file of Eu, Gd or Yb with 4f in the core, so VASP calculated these cells. The undoped ones are our DFT code's.", "check_against_measurements": "This method missed its check: for six elements, differences between mean shifts were 0.32 V off, where 0.25 was allowed and predicting no change gives 0.44. That supports a large change's direction, and not its size. The other quantities are unchecked. No measured shift was compared for Eu. Measured with Y alone, in other stacks: −0.14 V for 0.1 nm of its oxide, and −0.22 V for 0.7 nm (Zheng et al., IEEE Transactions on Electron Devices, 2022).", "limits": "There is no silicon channel, gate metal or fixed charge, and the layer was put at the interface by hand. The potentials have no explicit long-range electrostatics. PET-MAD's energies favour large dipoles more than r²SCAN's do, so it probably exaggerates differences between layers. The slab's free faces can set its gap. The melt's height is fixed by an assumed volume for each oxide, which the added thickness mostly repeats.", "note": "This is one small glass. Its step scatters from glass to glass by 0.6 to 1.2 V, depending on the layer, so only the mean of many is a prediction. A state's shares are of its weight inside VASP's PAW spheres, and another division would give other shares.", "zero_of_the_shifts": "The blank only adds HfO₂ to HfO₂, which should shift nothing, yet its vacuum step lies 0.26 ± 0.05 V from that of the stack with no layer, for an unknown cause. So the zero of these shifts is unsure by about that much, and those from the blank were mostly more negative than the measured ones.", "threshold_shift_of_all_cells_V": {"mean": -0.601, "standard_error": 0.073, "cells": 128, "mean_from_the_stack_with_no_layer": -0.336}, "r2SCAN": {"vacuum_step_hafnia_less_silica_eV": -0.491, "slab_gap_eV": 3.696, "highest_filled_state_shares": {"O": 0.95, "Si": 0.0, "Hf": 0.05, "Y": 0.0, "Eu": 0.0}, "lowest_empty_state_shares": {"O": 0.17, "Si": 0.01, "Hf": 0.15, "Y": 0.6, "Eu": 0.07}, "threshold_shift_V": -0.056, "largest_force_left_eV_per_angstrom": 0.076, "dopants": {"Eu": {"effective_coordination_number": 5.21, "oxygen_bond_angstrom": 2.288, "share_of_its_oxygens_on_Si": 0.73, "share_of_its_oxygens_on_Hf": 0.36}, "Y": {"effective_coordination_number": 5.15, "oxygen_bond_angstrom": 2.249, "share_of_its_oxygens_on_Si": 0.48, "share_of_its_oxygens_on_Hf": 0.66}}, "Si_O_Si_bridges": 39, "oxygens_on_one_Si": 18, "O_O_bonds": 0}, "structure_from_the_learned_potentials": {"cell_angstrom": [10.5, 10.5, 29.0], "elements": "O O Si Si O O O O O Si O O O Si Si Si O O Si O Si O O Si O Si O Si O O O O O O O Si Si O Si O Si Si Si O O O Si Si O Si O O O O Si O O Si O O O O O O Si O O O O O Si O Hf O O O O Hf Hf Hf O O O O O Hf O Hf O Hf O O O O Hf Hf O O Hf O O O Hf Hf Hf O O O O Hf O O Hf O O Hf Hf O O O O O O O O Hf O Hf O O O O Hf O O O Hf Hf O Hf O O Hf O Y O Y O O Eu O Y Eu O O O O Y O O O O Y Y", "tags": "01011100010100111110101100111011011000000010000101000001101110110101001122121222111121212111222212121112122211222112112212211112111212212221121211111111111111111111", "positions_angstrom": [[4.548, 9.423, 6.124], [9.682, 3.582, 9.215], [1.286, 8.733, 8.733], [0.646, 0.96, 9.758], [1.157, 5.595, 15.5], [3.872, 10.49, 9.776], [8.358, 1.677, 8.294], [8.595, 7.397, 7.587], [8.01, 4.345, 7.399], [4.076, 6.555, 10.11], [7.079, 8.586, 5.634], [9.684, 1.028, 10.521], [4.397, 6.359, 8.511], [4.321, 5.8, 7.014], [3.975, 9.485, 11.072], [2.645, 2.339, 11.799], [9.12, 8.406, 10.241], [8.31, 4.197, 11.525], [9.325, 4.623, 10.395], [0.946, 1.65, 8.276], [9.359, 7.305, 9.04], [2.76, 8.645, 8.045], [5.988, 1.447, 9.538], [4.408, 2.867, 15.362], [8.089, 6.135, 5.408], [7.242, 4.876, 6.055], [2.184, 1.825, 13.267], [4.362, 1.494, 9.543], [2.471, 3.929, 12.136], [6.336, 0.711, 5.152], [3.53, 8.047, 10.489], [2.689, 5.736, 10.37], [6.229, 2.314, 7.191], [3.545, 7.152, 15.519], [1.323, 5.967, 12.931], [0.662, 1.818, 6.665], [0.393, 9.435, 6.058], [3.767, 2.085, 8.126], [6.037, 2.273, 5.594], [2.039, 2.406, 6.089], [8.977, 3.139, 7.863], [6.831, 1.205, 8.192], [8.784, 1.008, 11.897], [0.237, 0.528, 5.759], [6.647, 10.227, 7.571], [4.456, 2.57, 5.453], [3.451, 2.866, 6.708], [9.162, 8.586, 11.872], [1.895, 8.942, 5.616], [1.718, 5.26, 11.533], [9.952, 2.892, 6.58], [6.951, 3.549, 5.082], [3.434, 4.455, 6.991], [9.718, 8.455, 5.465], [8.378, 7.651, 6.0], [4.098, 2.257, 11.014], [1.598, 1.851, 10.7], [3.227, 8.516, 6.471], [0.078, 8.703, 12.713], [0.299, 4.83, 10.985], [3.134, 10.075, 12.313], [3.613, 6.975, 6.144], [9.798, 1.416, 13.137], [5.253, 6.165, 11.15], [6.135, 9.835, 6.074], [8.794, 5.96, 9.676], [0.512, 7.299, 8.909], [8.397, 7.4, 12.692], [0.296, 9.447, 7.671], [5.799, 5.492, 6.448], [3.997, 8.701, 15.472], [1.163, 9.891, 9.892], [1.621, 0.097, 22.388], [5.456, 8.852, 21.909], [9.019, 5.692, 15.445], [0.253, 0.101, 23.861], [9.605, 6.268, 18.011], [9.458, 1.847, 23.488], [1.62, 7.097, 22.387], [9.458, 8.846, 23.491], [7.633, 3.319, 14.582], [4.98, 2.516, 13.871], [1.798, 4.926, 17.792], [9.942, 3.446, 18.619], [5.501, 7.1, 23.867], [4.993, 1.977, 19.861], [8.313, 0.097, 23.917], [0.732, 1.993, 19.535], [2.733, 1.847, 22.104], [8.111, 7.431, 18.34], [1.745, 3.499, 20.32], [3.786, 0.715, 18.989], [0.254, 7.1, 23.862], [8.313, 3.598, 23.915], [4.205, 8.846, 23.492], [6.87, 7.098, 22.393], [4.478, 3.765, 19.339], [0.206, 5.353, 21.904], [8.838, 1.701, 15.012], [7.981, 1.848, 22.105], [1.441, 0.163, 20.308], [7.992, 9.151, 17.162], [10.407, 4.764, 17.027], [1.621, 3.598, 22.388], [2.824, 0.249, 17.332], [8.312, 7.096, 23.918], [5.501, 0.099, 23.866], [7.982, 5.348, 22.104], [1.222, 9.466, 17.874], [0.811, 8.839, 19.793], [7.984, 8.847, 22.105], [5.502, 3.599, 23.867], [4.205, 5.347, 23.493], [9.476, 8.781, 19.14], [4.248, 5.942, 18.136], [4.206, 1.846, 23.494], [3.236, 5.425, 16.437], [6.958, 6.645, 19.806], [0.206, 8.852, 21.905], [5.455, 5.352, 21.91], [1.442, 1.606, 17.729], [0.253, 3.599, 23.86], [3.06, 3.598, 23.915], [10.225, 3.157, 15.607], [2.92, 3.58, 15.357], [8.129, 2.516, 18.783], [6.9, 3.491, 20.149], [6.87, 0.096, 22.394], [5.085, 4.213, 16.07], [6.774, 6.379, 17.18], [2.674, 9.711, 15.286], [3.061, 0.097, 23.916], [6.048, 5.124, 18.798], [0.206, 1.852, 21.902], [2.734, 8.848, 22.101], [9.479, 0.958, 19.209], [9.457, 5.347, 23.49], [6.869, 3.598, 22.393], [5.454, 1.853, 21.909], [7.142, 5.001, 15.668], [10.217, 0.068, 15.52], [3.06, 7.097, 23.914], [9.686, 10.262, 17.485], [2.733, 5.348, 22.103], [1.296, 10.363, 13.656], [4.386, 1.511, 16.276], [10.296, 6.876, 14.16], [8.364, 1.37, 16.992], [7.314, 3.943, 17.58], [6.134, 7.423, 12.744], [7.325, 1.698, 12.113], [6.586, 3.772, 12.66], [1.2, 3.761, 14.14], [6.331, 5.619, 13.934], [8.325, 9.949, 12.135], [5.513, 9.333, 11.623], [1.729, 7.163, 20.235], [2.766, 5.285, 19.693], [4.507, 9.317, 16.914], [5.168, 8.89, 14.338], [7.122, 0.538, 14.825], [6.499, 1.153, 18.879], [5.703, 0.417, 13.223], [6.335, 0.129, 16.829]]}, "structure_after_r2SCAN": {"cell_angstrom": [10.5, 10.5, 29.0], "elements": "O O Si Si O O O O O Si O O O Si Si Si O O Si O Si O O Si O Si O Si O O O O O O O Si Si O Si O Si Si Si O O O Si Si O Si O O O O Si O O Si O O O O O O Si O O O O O Si O Hf O O O O Hf Hf Hf O O O O O Hf O Hf O Hf O O O O Hf Hf O O Hf O O O Hf Hf Hf O O O O Hf O O Hf O O Hf Hf O O O O O O O O Hf O Hf O O O O Hf O O O Hf Hf O Hf O O Hf O Y O Y O O Eu O Y Eu O O O O Y O O O O Y Y", "tags": "01011100010100111110101100111011011000000010000101000001101110110101001122121222111121212111222212121112122211222112112212211112111212212221121211111111111111111111", "positions_angstrom": [[4.548, 9.423, 6.124], [9.744, 3.61, 9.17], [1.286, 8.733, 8.733], [0.688, 0.941, 9.742], [1.437, 5.563, 15.464], [3.952, 10.467, 9.704], [8.358, 1.677, 8.294], [8.595, 7.397, 7.587], [8.01, 4.345, 7.399], [4.147, 6.526, 10.107], [7.079, 8.586, 5.634], [9.72, 1.002, 10.453], [4.397, 6.359, 8.511], [4.321, 5.8, 7.014], [4.18, 9.485, 11.0], [2.721, 2.336, 11.742], [9.154, 8.418, 10.235], [8.382, 4.148, 11.46], [9.38, 4.639, 10.357], [0.946, 1.65, 8.276], [9.362, 7.312, 9.038], [2.76, 8.645, 8.045], [6.017, 1.475, 9.535], [4.62, 2.767, 15.193], [8.089, 6.135, 5.408], [7.242, 4.876, 6.055], [2.343, 1.823, 13.223], [4.394, 1.491, 9.512], [2.505, 3.926, 12.008], [6.336, 0.711, 5.152], [3.694, 8.034, 10.507], [2.716, 5.786, 10.316], [6.229, 2.314, 7.191], [3.89, 7.008, 15.33], [1.473, 6.0, 12.891], [0.662, 1.818, 6.665], [0.393, 9.435, 6.058], [3.767, 2.085, 8.126], [6.037, 2.273, 5.594], [2.039, 2.406, 6.089], [8.977, 3.139, 7.863], [6.831, 1.205, 8.192], [8.899, 0.986, 11.865], [0.237, 0.528, 5.759], [6.647, 10.227, 7.571], [4.456, 2.57, 5.453], [3.451, 2.866, 6.708], [9.36, 8.576, 11.865], [1.895, 8.942, 5.616], [1.772, 5.293, 11.481], [9.952, 2.892, 6.58], [6.951, 3.549, 5.082], [3.434, 4.455, 6.991], [9.718, 8.455, 5.465], [8.378, 7.651, 6.0], [4.14, 2.28, 10.938], [1.64, 1.806, 10.699], [3.227, 8.516, 6.471], [0.319, 8.721, 12.595], [0.33, 4.908, 10.97], [3.406, 10.106, 12.27], [3.613, 6.975, 6.144], [9.947, 1.45, 13.05], [5.33, 6.045, 11.095], [6.135, 9.835, 6.074], [8.791, 5.967, 9.667], [0.512, 7.299, 8.909], [8.682, 7.358, 12.705], [0.296, 9.447, 7.671], [5.799, 5.492, 6.448], [4.293, 8.566, 15.299], [1.213, 9.879, 9.888], [2.297, -0.104, 22.103], [6.132, 8.65, 21.624], [9.32, 5.599, 15.304], [0.929, -0.1, 23.576], [10.019, 6.203, 17.887], [10.134, 1.646, 23.203], [2.296, 6.896, 22.102], [10.134, 8.644, 23.206], [7.873, 3.235, 14.491], [5.155, 2.434, 13.693], [2.198, 4.748, 17.64], [10.387, 3.32, 18.557], [6.177, 6.899, 23.582], [5.327, 1.788, 19.709], [8.989, -0.104, 23.632], [1.166, 1.815, 19.368], [3.409, 1.646, 21.819], [8.53, 7.366, 18.234], [2.384, 3.21, 20.055], [4.231, 0.571, 18.684], [0.93, 6.899, 23.576], [8.989, 3.396, 23.63], [4.882, 8.645, 23.207], [7.546, 6.896, 22.108], [5.03, 3.622, 19.231], [0.882, 5.152, 21.619], [9.053, 1.636, 14.939], [8.657, 1.646, 21.82], [1.977, -0.046, 20.021], [8.349, 9.054, 17.052], [10.775, 4.66, 16.981], [2.297, 3.396, 22.102], [3.156, 0.101, 17.101], [8.988, 6.895, 23.633], [6.178, -0.102, 23.581], [8.658, 5.147, 21.819], [1.584, 9.278, 17.603], [1.31, 8.64, 19.532], [8.66, 8.645, 21.82], [6.178, 3.398, 23.582], [4.881, 5.146, 23.208], [9.935, 8.676, 18.975], [4.705, 5.749, 17.944], [4.882, 1.645, 23.209], [3.604, 5.306, 16.291], [7.474, 6.573, 19.735], [0.882, 8.65, 21.62], [6.131, 5.151, 21.625], [1.731, 1.393, 17.513], [0.929, 3.397, 23.574], [3.736, 3.397, 23.63], [10.416, 3.077, 15.615], [3.168, 3.543, 15.188], [8.568, 2.393, 18.626], [7.508, 3.448, 19.975], [7.546, -0.105, 22.109], [5.384, 4.052, 15.908], [7.204, 6.255, 17.136], [2.959, 9.555, 15.118], [3.737, -0.104, 23.631], [6.549, 5.002, 18.747], [0.882, 1.651, 21.617], [3.41, 8.646, 21.816], [9.889, 0.826, 19.07], [10.133, 5.146, 23.204], [7.545, 3.396, 22.108], [6.13, 1.651, 21.624], [7.458, 4.907, 15.569], [10.489, -0.042, 15.355], [3.736, 6.896, 23.629], [10.073, 10.156, 17.35], [3.409, 5.146, 21.818], [1.536, 10.326, 13.569], [4.586, 1.374, 16.039], [10.568, 6.949, 14.221], [8.708, 1.222, 16.894], [7.716, 3.823, 17.434], [6.388, 7.349, 12.606], [7.434, 1.644, 12.038], [6.701, 3.716, 12.61], [1.302, 3.764, 14.056], [6.582, 5.556, 13.879], [8.501, 9.919, 12.186], [5.741, 9.35, 11.456], [2.313, 7.012, 19.966], [3.255, 5.096, 19.468], [4.821, 9.17, 16.732], [5.446, 8.793, 14.166], [7.338, 0.501, 14.782], [6.9, 1.07, 18.789], [5.901, 0.34, 13.156], [6.644, 0.002, 16.781]]}, "run_times": ["melt and quench of 2 cells with the learned potential PET-MAD, 64 runs (164 atoms): 2,312 to 5,777 s each on 4 vCPUs (AMD EPYC, Intel Xeon).", "r²SCAN relaxation in VASP, 128 runs (164 atoms): 1,114 to 4,416 s each on 16 vCPUs (AMD EPYC, Intel Xeon).", "HSE06 single point in VASP, 4 runs (164 atoms): 1,417 to 2,151 s each on 16 vCPUs (AMD EPYC)."]}